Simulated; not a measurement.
{"series": "Permittivity and gap: perovskite SrTiO₃ with n times 1 Zr for Ti, with its cations in a quasi-random order, stress-free", "what_changes": "the share", "about": "These values are gathered from the members' own records, and the series may have further members that aren't given here. A pair of members is compared in the methods that have both. The methods disagree on it if two put it in opposite orders, each by more than any stated margin, and it's otherwise too close to tell if one is within that margin. Signs are counted likewise. A percentage is null where the mean size is within the margin. Agreement between methods doesn't show that they're right.", "quantities": [{"quantity": "1000 over the mean static permittivity", "methods_and_checks": [{"for": ["n = 0"], "about": "DFT in VASP at 0 K, in small ordered cells, from structures that the learned potential PET-MAD proposed. Each functional has its own relaxations. A ferroelectric cell's permittivity is that of one frozen domain. So a dopant or strain that makes it more polar can lower it here, and yet raise it at room temperature, by bringing the Curie point nearer. No such permittivity has a check against measurements. Of the checks against measurements that bear on such cells, r²SCAN+rVV10 passed 2 and missed 2, as the members' records say. Undoped SrTiO₃ is slightly ferroelectric here in r²SCAN+rVV10 and PBEsol, but not in the LDA, so a change that undoes this can raise its permittivity. The real crystal isn't polar even when cold, because of its ions' quantum motion, which is left out here."}, {"for": ["n = 1 in 8 formula units, Sr₈Ti₇ZrO₂₄", "n = 1 in 4 formula units, Sr₄Ti₃ZrO₁₂", "n = 2 in 8 formula units, Sr₈Ti₆Zr₂O₂₄", "n = 3 in 8 formula units, Sr₈Ti₅Zr₃O₂₄", "n = 4 in 8 formula units, Sr₈Ti₄Zr₄O₂₄"], "about": "DFT in VASP at 0 K, in small ordered cells, from structures that the learned potential PET-MAD proposed. Each functional has its own relaxations. A ferroelectric cell's permittivity is that of one frozen domain. So a dopant or strain that makes it more polar can lower it here, and yet raise it at room temperature, by bringing the Curie point nearer. No such permittivity has a check against measurements. Of the checks against measurements that bear on such cells, r²SCAN+rVV10 passed 2 and missed 3, as the members' records say. It missed the check of changes with doping and alloying. A doped cell is one arrangement in one shape of cell, either of which can decide the sign of a change. Undoped SrTiO₃ is slightly ferroelectric here in r²SCAN+rVV10 and PBEsol, but not in the LDA, so a change that undoes this can raise its permittivity. The real crystal isn't polar even when cold, because of its ions' quantum motion, which is left out here."}, {"for": ["n = 5 in 8 formula units, Sr₈Ti₃Zr₅O₂₄", "n = 6 in 8 formula units, Sr₈Ti₂Zr₆O₂₄", "n = 7 in 8 formula units, Sr₈TiZr₇O₂₄"], "about": "DFT in VASP at 0 K, in small ordered cells, from structures that the learned potential PET-MAD proposed. Each functional has its own relaxations. A ferroelectric cell's permittivity is that of one frozen domain. So a dopant or strain that makes it more polar can lower it here, and yet raise it at room temperature, by bringing the Curie point nearer. No such permittivity has a check against measurements. Of the checks against measurements that bear on such cells, r²SCAN+rVV10 passed 2 and missed 1, as the members' records say. It missed the check of changes with doping and alloying. A doped cell is one arrangement in one shape of cell, either of which can decide the sign of a change. Undoped SrTiO₃ is slightly ferroelectric here in r²SCAN+rVV10 and PBEsol, but not in the LDA, so a change that undoes this can raise its permittivity. The real crystal isn't polar even when cold, because of its ions' quantum motion, which is left out here."}], "members": [{"member": "n = 0", "note": "By formal charges, its ions' shifts give a polarisation in µC/cm² of 8.6 in r²SCAN+rVV10, 13.5 in PBEsol and 0 in the LDA. Its own record lists a doubt.", "r²SCAN+rVV10": 1.5, "PBEsol": 3.1, "LDA": 1.5}, {"member": "n = 1 in 8 formula units, Sr₈Ti₇ZrO₂₄", "note": "By formal charges, its ions' shifts give a polarisation in µC/cm² of 15.5 in r²SCAN+rVV10, 18 in PBEsol and 13.9 in the LDA. Its own record lists a doubt.", "r²SCAN+rVV10": 10.2, "PBEsol": 11.4, "LDA": 9.1}, {"member": "n = 1 in 4 formula units, Sr₄Ti₃ZrO₁₂", "note": "By formal charges, its ions' shifts give a polarisation in µC/cm² of 11.4 in r²SCAN+rVV10, 14.5 in PBEsol and 9.9 in the LDA. Its own record lists a doubt.", "r²SCAN+rVV10": 7.2, "PBEsol": 11.1, "LDA": 5.1}, {"member": "n = 2 in 8 formula units, Sr₈Ti₆Zr₂O₂₄", "note": "As the cell repeats, its added Zr atoms form endless rows of sites under 4 Å apart. By formal charges, its ions' shifts give a polarisation in µC/cm² of 15.2 in r²SCAN+rVV10, 17.3 in PBEsol and 12 in the LDA. In the LDA a direction is too flat to resolve, so the value may be as low as 0. Its own record lists a doubt.", "r²SCAN+rVV10": 6.7, "PBEsol": 8.6, "LDA": 0.6}, {"member": "n = 3 in 8 formula units, Sr₈Ti₅Zr₃O₂₄", "note": "As the cell repeats, its added Zr atoms form endless sheets of sites under 4 Å apart. By formal charges, its ions' shifts give a polarisation in µC/cm² of 13.1 in r²SCAN+rVV10, 15.9 in PBEsol and 12 in the LDA. Its own record lists a doubt.", "r²SCAN+rVV10": 14.7, "PBEsol": 14.5, "LDA": 12.2}, {"member": "n = 4 in 8 formula units, Sr₈Ti₄Zr₄O₂₄", "note": "As the cell repeats, its added Zr atoms form an endless network of sites under 4 Å apart. By formal charges, its ions' shifts give a polarisation in µC/cm² of 11.6 in r²SCAN+rVV10, 14.8 in PBEsol and 12.8 in the LDA. Its own record lists a doubt.", "r²SCAN+rVV10": 15.7, "PBEsol": 15.4, "LDA": 15.4}, {"member": "n = 5 in 8 formula units, Sr₈Ti₃Zr₅O₂₄", "note": "As the cell repeats, its remaining Ti atoms form endless sheets of sites under 4 Å apart. By formal charges, its ions' shifts give a polarisation in µC/cm² of 8.6 in r²SCAN+rVV10, 8.8 in PBEsol and 7.5 in the LDA. Its own record lists a doubt.", "r²SCAN+rVV10": 18.0, "PBEsol": 16.7, "LDA": 18.8}, {"member": "n = 6 in 8 formula units, Sr₈Ti₂Zr₆O₂₄", "note": "As the cell repeats, its remaining Ti atoms form endless rows of sites under 4 Å apart. By formal charges, its ions' shifts give a polarisation in µC/cm² of 6.2 in r²SCAN+rVV10, 6.4 in PBEsol and 5.8 in the LDA. Its own record lists a doubt.", "r²SCAN+rVV10": 21.8, "PBEsol": 19.4, "LDA": 22.8}, {"member": "n = 7 in 8 formula units, Sr₈TiZr₇O₂₄", "r²SCAN+rVV10": 15.8, "PBEsol": 12.3, "LDA": 18.1}], "agreement": {"margin": 0.4, "all methods": {"on_each_member's_sign": {"agree": 9, "disagree": 0}, "on_each_pair's_order": {"agree": 32, "disagree": 3, "too_close_to_tell": 1}}, "PBEsol against r²SCAN+rVV10": {"on_each_member's_sign": {"agree": 9, "disagree": 0}, "on_each_pair's_order": {"agree": 33, "disagree": 1, "too_close_to_tell": 2}, "mean_difference": 0.1, "mean_absolute_difference_as_percent_of_the_mean_size": 14.6, "mean_absolute_difference_in_changes_between_members_as_percent_of_their_mean_size": 36.1}, "LDA against r²SCAN+rVV10": {"on_each_member's_sign": {"agree": 9, "disagree": 0}, "on_each_pair's_order": {"agree": 34, "disagree": 1, "too_close_to_tell": 1}, "mean_difference": -0.889, "mean_absolute_difference_as_percent_of_the_mean_size": 14.5, "mean_absolute_difference_in_changes_between_members_as_percent_of_their_mean_size": 37.0}}}, {"quantity": "the permittivity between fields of ±1 MV/cm along the most polarisable axis", "methods_and_checks": [{"for": ["n = 0"], "about": "DFT in VASP at 0 K, in small ordered cells, from structures that the learned potential PET-MAD proposed. Each functional has its own relaxations. Of the checks against measurements that bear on such cells, r²SCAN+rVV10 passed none and missed 1, as the members' records say."}, {"for": ["n = 1 in 8 formula units, Sr₈Ti₇ZrO₂₄", "n = 1 in 4 formula units, Sr₄Ti₃ZrO₁₂", "n = 2 in 8 formula units, Sr₈Ti₆Zr₂O₂₄", "n = 3 in 8 formula units, Sr₈Ti₅Zr₃O₂₄", "n = 4 in 8 formula units, Sr₈Ti₄Zr₄O₂₄"], "about": "DFT in VASP at 0 K, in small ordered cells, from structures that the learned potential PET-MAD proposed. Each functional has its own relaxations. Of the checks against measurements that bear on such cells, r²SCAN+rVV10 passed none and missed 1, as the members' records say. A doped cell is one arrangement in one shape of cell, either of which can decide the sign of a change."}, {"for": ["n = 5 in 8 formula units, Sr₈Ti₃Zr₅O₂₄", "n = 6 in 8 formula units, Sr₈Ti₂Zr₆O₂₄", "n = 7 in 8 formula units, Sr₈TiZr₇O₂₄"], "about": "DFT in VASP at 0 K, in small ordered cells, from structures that the learned potential PET-MAD proposed. Each functional has its own relaxations. For such cells it has no check against measurements. A doped cell is one arrangement in one shape of cell, either of which can decide the sign of a change."}], "members": [{"member": "n = 0", "note": "The field switches it in r²SCAN+rVV10 and PBEsol. Its own record lists a doubt.", "r²SCAN+rVV10": 239.0, "PBEsol": 267.0, "LDA": 195.0}, {"member": "n = 1 in 8 formula units, Sr₈Ti₇ZrO₂₄", "note": "The field switches it in every functional. Its own record lists a doubt.", "r²SCAN+rVV10": 233.0, "PBEsol": 248.0, "LDA": 214.0}, {"member": "n = 1 in 4 formula units, Sr₄Ti₃ZrO₁₂", "note": "The field switches it in every functional. Its own record lists a doubt.", "r²SCAN+rVV10": 163.0, "PBEsol": 193.0, "LDA": 159.0}, {"member": "n = 2 in 8 formula units, Sr₈Ti₆Zr₂O₂₄", "note": "As the cell repeats, its added Zr atoms form endless rows of sites under 4 Å apart. The field switches it in r²SCAN+rVV10 and PBEsol. Its own record lists a doubt.", "r²SCAN+rVV10": 166.0, "PBEsol": 189.0, "LDA": 166.0}, {"member": "n = 3 in 8 formula units, Sr₈Ti₅Zr₃O₂₄", "note": "As the cell repeats, its added Zr atoms form endless sheets of sites under 4 Å apart. The field switches it in every functional. Its own record lists a doubt.", "r²SCAN+rVV10": 124.0, "PBEsol": 135.0, "LDA": 124.0}, {"member": "n = 4 in 8 formula units, Sr₈Ti₄Zr₄O₂₄", "note": "As the cell repeats, its added Zr atoms form an endless network of sites under 4 Å apart. The field switches it in every functional. Its own record lists a doubt.", "r²SCAN+rVV10": 134.0, "PBEsol": 175.0, "LDA": 133.0}, {"member": "n = 5 in 8 formula units, Sr₈Ti₃Zr₅O₂₄", "note": "As the cell repeats, its remaining Ti atoms form endless sheets of sites under 4 Å apart. Its own record lists a doubt.", "r²SCAN+rVV10": 64.4, "PBEsol": 69.8, "LDA": 59.0}, {"member": "n = 6 in 8 formula units, Sr₈Ti₂Zr₆O₂₄", "note": "As the cell repeats, its remaining Ti atoms form endless rows of sites under 4 Å apart. Its own record lists a doubt.", "r²SCAN+rVV10": 52.7, "PBEsol": 60.7, "LDA": 50.7}, {"member": "n = 7 in 8 formula units, Sr₈TiZr₇O₂₄", "r²SCAN+rVV10": 60.1, "PBEsol": 68.7, "LDA": 53.5}], "agreement": {"margin": 6.4, "all methods": {"on_each_member's_sign": {"agree": 9, "disagree": 0}, "on_each_pair's_order": {"agree": 32, "disagree": 1, "too_close_to_tell": 3}}, "PBEsol against r²SCAN+rVV10": {"on_each_member's_sign": {"agree": 9, "disagree": 0}, "on_each_pair's_order": {"agree": 33, "disagree": 0, "too_close_to_tell": 3}, "mean_difference": 18.9, "mean_absolute_difference_as_percent_of_the_mean_size": 13.8, "mean_absolute_difference_in_changes_between_members_as_percent_of_their_mean_size": 17.2}, "LDA against r²SCAN+rVV10": {"on_each_member's_sign": {"agree": 9, "disagree": 0}, "on_each_pair's_order": {"agree": 32, "disagree": 0, "too_close_to_tell": 4}, "mean_difference": -9.11, "mean_absolute_difference_as_percent_of_the_mean_size": 6.6, "mean_absolute_difference_in_changes_between_members_as_percent_of_their_mean_size": 16.4}}}, {"quantity": "the gap, in eV", "methods_and_checks": [{"for": ["n = 0"], "about": "DFT in VASP at 0 K, in small ordered cells, from structures that the learned potential PET-MAD proposed. Each functional has its own relaxations, but for the hybrids and any G₀W₀, which are on the r²SCAN+rVV10 structures. Of the checks against measurements that bear on such cells, HSE06 passed 1 and missed none, as the members' records say."}, {"for": ["n = 1 in 8 formula units, Sr₈Ti₇ZrO₂₄", "n = 1 in 4 formula units, Sr₄Ti₃ZrO₁₂", "n = 2 in 8 formula units, Sr₈Ti₆Zr₂O₂₄", "n = 3 in 8 formula units, Sr₈Ti₅Zr₃O₂₄", "n = 4 in 8 formula units, Sr₈Ti₄Zr₄O₂₄", "n = 5 in 8 formula units, Sr₈Ti₃Zr₅O₂₄", "n = 6 in 8 formula units, Sr₈Ti₂Zr₆O₂₄", "n = 7 in 8 formula units, Sr₈TiZr₇O₂₄"], "about": "DFT in VASP at 0 K, in small ordered cells, from structures that the learned potential PET-MAD proposed. Each functional has its own relaxations, but for the hybrids and any G₀W₀, which are on the r²SCAN+rVV10 structures. Of the checks against measurements that bear on such cells, HSE06 passed 1 and missed none, as the members' records say. A doped cell is one arrangement in one shape of cell, either of which can decide the sign of a change."}], "members": [{"member": "n = 0", "note": "Its own record lists a doubt.", "r²SCAN+rVV10": 2.38, "PBEsol": 2.12, "LDA": 1.98, "HSE06": 3.49, "dielectric-dependent hybrid": 3.42}, {"member": "n = 1 in 8 formula units, Sr₈Ti₇ZrO₂₄", "note": "Its own record lists a doubt.", "r²SCAN+rVV10": 2.64, "PBEsol": 2.3, "LDA": 2.19, "HSE06": 3.77, "dielectric-dependent hybrid": 3.81}, {"member": "n = 1 in 4 formula units, Sr₄Ti₃ZrO₁₂", "note": "Its own record lists a doubt.", "r²SCAN+rVV10": 2.55, "PBEsol": 2.27, "LDA": 2.1, "HSE06": 3.69, "dielectric-dependent hybrid": 3.77}, {"member": "n = 2 in 8 formula units, Sr₈Ti₆Zr₂O₂₄", "note": "As the cell repeats, its added Zr atoms form endless rows of sites under 4 Å apart. Its own record lists a doubt.", "r²SCAN+rVV10": 2.66, "PBEsol": 2.33, "LDA": 2.17, "HSE06": 3.8, "dielectric-dependent hybrid": 3.89}, {"member": "n = 3 in 8 formula units, Sr₈Ti₅Zr₃O₂₄", "note": "As the cell repeats, its added Zr atoms form endless sheets of sites under 4 Å apart. Its own record lists a doubt.", "r²SCAN+rVV10": 2.81, "PBEsol": 2.49, "LDA": 2.32, "HSE06": 3.95, "dielectric-dependent hybrid": 4.1}, {"member": "n = 4 in 8 formula units, Sr₈Ti₄Zr₄O₂₄", "note": "As the cell repeats, its added Zr atoms form an endless network of sites under 4 Å apart. Its own record lists a doubt.", "r²SCAN+rVV10": 3.01, "PBEsol": 2.64, "LDA": 2.56, "HSE06": 4.15, "dielectric-dependent hybrid": 4.36}, {"member": "n = 5 in 8 formula units, Sr₈Ti₃Zr₅O₂₄", "note": "As the cell repeats, its remaining Ti atoms form endless sheets of sites under 4 Å apart. Its own record lists a doubt.", "r²SCAN+rVV10": 3.12, "PBEsol": 2.77, "LDA": 2.69, "HSE06": 4.27, "dielectric-dependent hybrid": 4.53}, {"member": "n = 6 in 8 formula units, Sr₈Ti₂Zr₆O₂₄", "note": "As the cell repeats, its remaining Ti atoms form endless rows of sites under 4 Å apart. Its own record lists a doubt.", "r²SCAN+rVV10": 3.43, "PBEsol": 3.03, "LDA": 3.0, "HSE06": 4.58, "dielectric-dependent hybrid": 4.9}, {"member": "n = 7 in 8 formula units, Sr₈TiZr₇O₂₄", "r²SCAN+rVV10": 3.48, "PBEsol": 3.05, "LDA": 3.1, "HSE06": 4.64, "dielectric-dependent hybrid": 4.98}], "agreement": {"margin": 0.02, "all methods": {"on_each_member's_sign": {"agree": 9, "disagree": 0}, "on_each_pair's_order": {"agree": 34, "disagree": 0, "too_close_to_tell": 2}}, "PBEsol against r²SCAN+rVV10": {"on_each_member's_sign": {"agree": 9, "disagree": 0}, "on_each_pair's_order": {"agree": 34, "disagree": 0, "too_close_to_tell": 2}, "mean_difference": -0.342, "mean_absolute_difference_as_percent_of_the_mean_size": 11.8, "mean_absolute_difference_in_changes_between_members_as_percent_of_their_mean_size": 13.9}, "LDA against r²SCAN+rVV10": {"on_each_member's_sign": {"agree": 9, "disagree": 0}, "on_each_pair's_order": {"agree": 35, "disagree": 0, "too_close_to_tell": 1}, "mean_difference": -0.441, "mean_absolute_difference_as_percent_of_the_mean_size": 15.2, "mean_absolute_difference_in_changes_between_members_as_percent_of_their_mean_size": 9.2}, "HSE06 against r²SCAN+rVV10": {"on_each_member's_sign": {"agree": 9, "disagree": 0}, "on_each_pair's_order": {"agree": 35, "disagree": 0, "too_close_to_tell": 1}, "mean_difference": 1.14, "mean_absolute_difference_as_percent_of_the_mean_size": 39.3, "mean_absolute_difference_in_changes_between_members_as_percent_of_their_mean_size": 3.4}, "dielectric-dependent hybrid against r²SCAN+rVV10": {"on_each_member's_sign": {"agree": 9, "disagree": 0}, "on_each_pair's_order": {"agree": 35, "disagree": 0, "too_close_to_tell": 1}, "mean_difference": 1.3, "mean_absolute_difference_as_percent_of_the_mean_size": 44.8, "mean_absolute_difference_in_changes_between_members_as_percent_of_their_mean_size": 38.8}}}]}